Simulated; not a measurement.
{"formula": "SrGa2O4", "space_group": "P2_1/c", "property": "elastic stiffness", "method": {"name": "r²SCAN, from the stresses under strains of about 1% with the atoms relaxed, at 0 K", "program": "dft", "known_error": "In our tests of r²SCAN on semiconductors and insulators without moments, the bulk modulus was typically 6% from the measured one (167 crystals), and the shear modulus 4%, mostly too high (57)."}, "notes": ["The constants are the independent ones, in Voigt's notation, with x along a and y in the plane of a and b.", "The first three moduli are a polycrystal's, as Hill's means of Reuss's and Voigt's bounds, and they give the sound speeds and the Debye temperature. The hydrostatic bulk modulus is a single crystal's, in the limit of zero pressure. The minimum conductivity is Cahill's estimate of what vibrations alone would carry in the same solid fully disordered, at high temperature, and isn't the crystal's.", "An elastically stable crystal can still have unstable vibrations.", "The remaining notes are on the crystal's structure and ground state.", "The gap in r²SCAN is typically 20 to 30% too narrow, by our tests."], "structure": {"cell": {"a": 8.119, "b": 10.752, "c": 12.002, "beta": 131.05}, "sites": [["Sr", "4e", 0.2035, 0.1532, 0.1994], ["Sr", "4e", 0.2208, 0.6089, 0.2256], ["Ga", "4e", 0.1683, 0.1144, 0.905], ["Ga", "4e", 0.2585, 0.6142, 0.9296], ["Ga", "4e", 0.3486, 0.1371, 0.5677], ["Ga", "4e", 0.4025, 0.6348, 0.593], ["O", "4e", 0.0829, 0.5353, 0.7498], ["O", "4e", 0.1056, 0.2413, 0.4542], ["O", "4e", 0.1852, 0.7164, 0.4163], ["O", "4e", 0.2449, 0.5197, 0.0524], ["O", "4e", 0.3165, 0.0266, 0.0794], ["O", "4e", 0.3144, 0.1165, 0.8355], ["O", "4e", 0.4524, 0.135, 0.472], ["O", "4e", 0.4637, 0.7176, 0.7516]], "relaxed_in": "r²SCAN", "starting_structure": "a calculated one from the Materials Project"}, "values": {"bulk_modulus_GPa": 90.5, "shear_modulus_GPa": 40.0, "young_modulus_GPa": 105, "poisson_ratio": 0.31, "elastically_stable": true, "elastic_constants_GPa": {"C11": 124, "C12": 56.9, "C13": 58.0, "C22": 182, "C23": 68.7, "C33": 157, "C44": 44.1, "C55": 34.2, "C66": 32.3, "C15": -3.3, "C25": -4.0, "C35": -7.0, "C46": -2.0}, "density_g_per_cm3": 4.89, "hydrostatic_bulk_modulus_GPa": 88.7, "bulk_modulus_bounds_GPa": [88.7, 92.3], "shear_modulus_bounds_GPa": [39.2, 40.8], "universal_anisotropy_index": 0.24, "bulk_over_shear_modulus": 2.26, "young_moduli_along_x_y_z_GPa": [95.9, 142, 118], "linear_compressibilities_along_x_y_z_per_TPa": [5.37, 2.6, 3.31], "longitudinal_sound_speed_km_per_s": 5.42, "transverse_sound_speed_km_per_s": 2.86, "mean_sound_speed_km_per_s": 3.2, "debye_temperature_K": 394, "minimum_lattice_thermal_conductivity_W_per_m_K": 1.1}, "ground_state": {"method": "r²SCAN", "program": "dft", "energy_above_hull_meV_per_atom": 0, "magnetic_order": "none"}, "run_times": {"this_property": ["r²SCAN relaxation in a fixed cell for the elastic constants, 9 runs (56 atoms, 24 k-points): from 30 s (3 steps) to 68 s (5 steps) on 16 vCPUs (AMD EPYC), summing to 7.8 min."]}}